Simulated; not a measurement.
{"formula": "BiMgTiO5", "space_group": "P2_1/c", "property": "Bader charges", "method": {"name": "r²SCAN, with Bader's analysis of the density", "program": "our DFT code", "known_error": "In our tests on over 100 crystals, our DFT code's and VASP's mean charges of an element differed by 0.01 e in the median, and by about 0.3 e at most, in perchlorates, where our DFT code's match a calculation with all the electrons."}, "notes": ["Sites are numbered by element in the order of the structure's list, and are given only where an element's atoms differ by 0.05 e or more.", "A Bader charge is not an oxidation state: in a salt it's usually smaller, and in an alloy it also counts how the atoms share the space.", "Our own script averages the atoms' charges, and gives any maximum of the density on a bond between two like atoms of a non-metal or metalloid to those atoms.", "Electrons between the atoms, as in an electride, count as an atom's unless the density has a maximum there.", "The values leave out spin–orbit coupling."], "caution": "The crystal's structure or ground state is in some doubt; see the notes after the results.", "structure": {"cell": {"a": 5.288, "b": 10.738, "c": 8.336, "beta": 110.7}, "sites": [["Bi", "4e", 0.0457, 0.1053, 0.1598], ["Mg", "4e", 0.4621, 0.0902, 0.8339], ["Ti", "4e", 0.144, 0.6202, 0.952], ["O", "4e", 0.1555, 0.541, 0.1557], ["O", "4e", 0.182, 0.1986, 0.6724], ["O", "4e", 0.2459, 0.0347, 0.9918], ["O", "4e", 0.3015, 0.7272, 0.5143], ["O", "4e", 0.3129, 0.5468, 0.8188]], "relaxed_in": "r²SCAN", "starting_structure": "a calculated one from the Materials Project"}, "values": {"mean_charges_e": {"Bi": 2.21, "Mg": 1.77, "Ti": 2.25, "O": -1.25}, "charges_of_unlike_sites_e": {"O1": -1.24, "O2": -1.21, "O3": -1.29, "O4": -1.25, "O5": -1.23}, "mean_basin_volumes_Å3": {"Bi": 17.3, "Mg": 4.8, "Ti": 8.0, "O": 16.1}}, "ground_state": {"method": "r²SCAN", "program": "our DFT code", "energy_above_hull_meV_per_atom": 129, "magnetic_order": "none"}, "notes_on_the_results": {"notes": ["The remaining notes are on the crystal's structure and ground state.", "Learned potentials relaxed some other structures of this formula and put them higher, and DFT didn't calculate them, so one may still be lower.", "The ground state's Fermi level lies about 0.6 eV above a gap of about 0.8 eV, with 4 electrons between them for every 32 atoms, and about 0.6 eV below a gap of about 2.8 eV, with 4 holes between them for every 32 atoms."]}, "run_times": {"this_property": ["Our DFT code, r²SCAN single point with Bader charges (32 atoms, 210 k-points): 57 s on 16 vCPUs (Intel Xeon)."]}}